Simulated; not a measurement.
{"series": "Rh(acac)(cod)* → Rh(cyclo[CH2CH2CHCHCH2CHCHCH])(acac)* + H* (acac is acetylacetonate, C5H7O2) (cod is 1,5-cyclooctadiene, C8H12), on the clean faces of conductors", "what_changes": "the face", "about": "These values are gathered from the members' own records, and the series may have further members that aren't given here. A pair of members is compared in the methods that have both. The methods disagree on it if two put it in opposite orders, each by more than any stated margin, and it's otherwise too close to tell if one is within that margin. Signs are counted likewise. A percentage is null where the mean size is within the margin. Agreement between methods doesn't show that they're right.", "quantities": [{"quantity": "the reaction's energy, in eV", "methods_and_checks": ["Plane-wave PAW DFT. rev-vdW-DF2 made the structures and vibrations, from starts that learned potentials proposed, and r²SCAN+rVV10, optB88-vdW and RPBE are single points on those structures. optB88-vdW is close kin to rev-vdW-DF2, so their agreement shows little, and RPBE has no dispersion, so it binds large fragments too weakly. A star marks what is adsorbed. Each fragment is alone in its cell on a clean face, where a film that grows is crowded and rough. Energies are electronic, with no zero-point energy unless they say so. Against 9 binding energies of H, O and small molecules on Ru, Rh and Ir, derived from measurements, the mean absolute error was 0.33 eV (29% of the mean size) in rev-vdW-DF2, 0.49 (43%) in r²SCAN+rVV10, 0.33 (29%) in optB88-vdW and 0.29 (25%) in RPBE. In rev-vdW-DF2, all of them were too strong. RPBE's error is mostly that of NH₃ and two alkanes, which it binds too weakly or not at all. In rev-vdW-DF2, 7 differences between them of over 0.2 eV (0.61 on average) were 25% off, and 100% had the right sign. So rev-vdW-DF2 missed our pass mark (0.2 eV and 25%, with differences under 50% off and 85% right in sign). Trends between faces are barely tested. No measured case had a halogen, a precursor or a large ligand, or was on Mo or a compound. In all 26 whole reactions that were checked against tabulated enthalpies (of metal halides, carbonyls and RuO₄), all four methods put the way from the gaseous precursor to the film too far uphill, by a mean 1.6 to 1.9 eV a molecule (47% to 57% of the mean size). Their spread doesn't show this error, and how it's shared among the steps is unknown."], "members": [{"member": "Rh(100)", "rev-vdW-DF2": -0.25, "r²SCAN+rVV10": -0.38, "optB88-vdW": -0.12, "RPBE": 0.14}, {"member": "Rh(111)", "note": "Rh(acac)(cod)* is taken as it lands from the gas, with no full bond from its Rh to the slab. A form with one may be much lower, and may be the one in which it lands on another face.", "rev-vdW-DF2": -0.28, "r²SCAN+rVV10": -0.43, "optB88-vdW": -0.13, "RPBE": 0.23}, {"member": "Rh(211)", "note": "Rh(cyclo[CH2CH2CHCHCH2CHCHCH])(acac)* has a ring that lies on the slab, and holds its Rh by only one carbon, so it's well on the way to splitting.", "rev-vdW-DF2": -0.77, "r²SCAN+rVV10": -0.81, "optB88-vdW": -0.8, "RPBE": -0.84}], "agreement": {"margin": 0.05, "all methods but RPBE": {"on_each_member's_sign": {"agree": 3, "disagree": 0}, "on_each_pair's_order": {"agree": 2, "disagree": 0, "too_close_to_tell": 1}}, "all methods": {"on_each_member's_sign": {"agree": 1, "disagree": 2}, "on_each_pair's_order": {"agree": 2, "disagree": 0, "too_close_to_tell": 1}}, "r²SCAN+rVV10 against rev-vdW-DF2": {"on_each_member's_sign": {"agree": 3, "disagree": 0}, "on_each_pair's_order": {"agree": 2, "disagree": 0, "too_close_to_tell": 1}, "mean_difference": -0.107, "mean_absolute_difference_as_percent_of_the_mean_size": 24.6, "mean_absolute_difference_in_changes_between_members_as_percent_of_their_mean_size": 21.2}, "optB88-vdW against rev-vdW-DF2": {"on_each_member's_sign": {"agree": 3, "disagree": 0}, "on_each_pair's_order": {"agree": 2, "disagree": 0, "too_close_to_tell": 1}, "mean_difference": 0.0833, "mean_absolute_difference_as_percent_of_the_mean_size": 23.8, "mean_absolute_difference_in_changes_between_members_as_percent_of_their_mean_size": 34.6}, "RPBE against rev-vdW-DF2": {"on_each_member's_sign": {"agree": 1, "disagree": 2}, "on_each_pair's_order": {"agree": 2, "disagree": 0, "too_close_to_tell": 1}, "mean_difference": 0.277, "mean_absolute_difference_as_percent_of_the_mean_size": 74.6, "mean_absolute_difference_in_changes_between_members_as_percent_of_their_mean_size": 111.5}}}, {"quantity": "the barrier, as the rise from the reactants to the highest of them, the top and the products, in eV", "methods_and_checks": ["Plane-wave PAW DFT. rev-vdW-DF2 made the structures and vibrations, from starts that learned potentials proposed, and r²SCAN+rVV10, optB88-vdW and RPBE are single points on those structures. optB88-vdW is close kin to rev-vdW-DF2, so their agreement shows little, and RPBE has no dispersion, so it binds large fragments too weakly. A star marks what is adsorbed. Each fragment is alone in its cell on a clean face, where a film that grows is crowded and rough. Energies are electronic, with no zero-point energy unless they say so. Against 15 barriers of small molecules on Ru, Rh, Ir and NiAl, derived from measurements (three are those of functionals that match molecular beams, one of them RPBE), the mean absolute error was 0.41 eV (46% of the mean size) in rev-vdW-DF2, 0.50 (55%) in r²SCAN+rVV10, 0.35 (39%) in optB88-vdW and 0.16 (18%) in RPBE. On average rev-vdW-DF2 put the 7 from the gas 0.56 eV (77%) too low, the 5 splittings on the surface 0.29 eV (31%) too low and the 3 recombinations 0.28 eV (22%) too high. In rev-vdW-DF2, 29 differences between them of over 0.2 eV (0.87 on average) were 58% off, and 86% had the right sign. So rev-vdW-DF2 missed our pass mark (0.2 eV and 25%, with differences under 50% off and 85% right in sign). RPBE met it. Trends between faces are barely tested. No measured case had a halogen, a precursor or a large ligand, or was on Mo or a silicide. In all 26 whole reactions that were checked against tabulated enthalpies (of metal halides, carbonyls and RuO₄), all four methods put the way from the gaseous precursor to the film too far uphill, by a mean 1.6 to 1.9 eV a molecule (47% to 57% of the mean size). Their spread doesn't show this error, and how it's shared among the steps is unknown."], "members": [{"member": "Rh(100)", "rev-vdW-DF2": 0.5, "r²SCAN+rVV10": 0.47, "optB88-vdW": 0.6, "RPBE": 0.79}, {"member": "Rh(111)", "note": "Rh(acac)(cod)* is taken as it lands from the gas, with no full bond from its Rh to the slab. A form with one may be much lower, and may be the one in which it lands on another face.", "rev-vdW-DF2": 0.74, "r²SCAN+rVV10": 0.71, "optB88-vdW": 0.89, "RPBE": 1.06}, {"member": "Rh(211)", "note": "Rh(cyclo[CH2CH2CHCHCH2CHCHCH])(acac)* has a ring that lies on the slab, and holds its Rh by only one carbon, so it's well on the way to splitting.", "rev-vdW-DF2": 0.4, "r²SCAN+rVV10": 0.38, "optB88-vdW": 0.51, "RPBE": 0.5}], "agreement": {"margin": 0.05, "all methods but RPBE": {"on_each_member's_sign": {"agree": 3, "disagree": 0}, "on_each_pair's_order": {"agree": 3, "disagree": 0}}, "all methods": {"on_each_member's_sign": {"agree": 3, "disagree": 0}, "on_each_pair's_order": {"agree": 3, "disagree": 0}}, "r²SCAN+rVV10 against rev-vdW-DF2": {"on_each_member's_sign": {"agree": 3, "disagree": 0}, "on_each_pair's_order": {"agree": 3, "disagree": 0}, "mean_difference": -0.0267, "mean_absolute_difference_as_percent_of_the_mean_size": 4.9, "mean_absolute_difference_in_changes_between_members_as_percent_of_their_mean_size": 2.9}, "optB88-vdW against rev-vdW-DF2": {"on_each_member's_sign": {"agree": 3, "disagree": 0}, "on_each_pair's_order": {"agree": 3, "disagree": 0}, "mean_difference": 0.12, "mean_absolute_difference_as_percent_of_the_mean_size": 22.0, "mean_absolute_difference_in_changes_between_members_as_percent_of_their_mean_size": 14.7}, "RPBE against rev-vdW-DF2": {"on_each_member's_sign": {"agree": 3, "disagree": 0}, "on_each_pair's_order": {"agree": 3, "disagree": 0}, "mean_difference": 0.237, "mean_absolute_difference_as_percent_of_the_mean_size": 43.3, "mean_absolute_difference_in_changes_between_members_as_percent_of_their_mean_size": 64.7}}}]}